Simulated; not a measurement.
{"formula": "Ho5Ni2Sb", "space_group": "I4/mcm", "property": "Bader charges", "method": {"name": "r²SCAN, with Bader's analysis of the density", "program": "our DFT code", "known_error": "In our tests on ten compounds of lanthanides with 4f in the core, our DFT code's charge on the lanthanide was 0.03 to 0.08 e higher than VASP's, and no other element's differed by more."}, "notes": ["A Bader charge is not an oxidation state: in a salt it's usually smaller, and in an alloy it also counts how the atoms share the space.", "Our own script averages the atoms' charges, and gives any maximum of the density on a bond between two like atoms of a non-metal or metalloid to those atoms.", "Electrons between the atoms, as in an electride, count as an atom's unless the density has a maximum there.", "The values leave out spin–orbit coupling.", "The remaining notes are on the crystal's structure and ground state.", "Ho is calculated as trivalent, with its 4f electrons held in the core, so their moment and levels are left out. Its PAW file is pslibrary's, regenerated with an added f projector that was set by agreement with VASP.", "The ground state's values with spin–orbit coupling are our DFT code's without it, plus the changes that VASP finds in r²SCAN, since our DFT code can't add it with our PAW files that hold 4f electrons in the core."], "structure": {"cell": {"a": 7.58, "c": 13.132}, "sites": [["Ho", "4c", 0, 0, 0], ["Ho", "16l", 0.1564, 0.6564, 0.136], ["Ni", "8h", 0.3691, 0.8691, 0], ["Sb", "4a", 0, 0, 0.25]], "relaxed_in": "r²SCAN", "starting_structure": "a measured one from the Crystallography Open Database"}, "values": {"mean_charges_e": {"Ho": 1.17, "Ni": -1.91, "Sb": -2.05}, "mean_basin_volumes_Å3": {"Ho": 19.9, "Ni": 25.0, "Sb": 38.9}}, "ground_state": {"method": "r²SCAN", "program": "our DFT code", "energy_above_hull_meV_per_atom": 9, "magnetic_order_without_4f_moments": "none"}, "run_times": {"this_property": ["Our DFT code, r²SCAN single point with Bader charges (16 atoms, 245 k-points): 71 s on 4 vCPUs (AMD EPYC)."]}}